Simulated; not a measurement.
{"formula": "La4Al2O9", "space_group": "P2_1/c", "property": "band gap", "method": {"name": "HSE06, without phonons or spin–orbit coupling, but for the values that name the coupling", "program": "dft"}, "values": {"band_gap_eV": 5.84, "gap_type": "direct", "valence_top_at": "Γ", "conduction_bottom_at": "Γ", "least_direct_gap_eV": 5.84, "band_gap_with_spin_orbit_eV": 5.83}, "structure": {"cell": {"a": 7.938, "b": 11.044, "c": 11.44, "beta": 109.82}, "sites": [["La", "4e", 0.0852, 0.1286, 0.4266], ["La", "4e", 0.2211, 0.5798, 0.6882], ["La", "4e", 0.2743, 0.0935, 0.7966], ["La", "4e", 0.4137, 0.6234, 0.0827], ["Al", "4e", 0.0292, 0.6939, 0.3707], ["Al", "4e", 0.4057, 0.1954, 0.1246], ["O", "4e", 0.0196, 0.7173, 0.7397], ["O", "4e", 0.052, 0.5421, 0.3336], ["O", "4e", 0.1639, 0.7376, 0.5195], ["O", "4e", 0.1703, 0.5013, 0.1038], ["O", "4e", 0.1867, 0.223, 0.124], ["O", "4e", 0.3151, 0.0007, 0.3939], ["O", "4e", 0.3859, 0.2345, 0.972], ["O", "4e", 0.4737, 0.7103, 0.7518], ["O", "4e", 0.4744, 0.0476, 0.1765]], "relaxed_in": "r²SCAN", "starting_structure": "a calculated one from the Materials Project"}, "ground_state": {"method": "r²SCAN", "program": "dft", "energy_above_hull_meV_per_atom": 15, "band_gap_eV": 4.89, "magnetic_order": "none"}, "notes_on_the_results": {"notes": ["The gap with spin–orbit coupling is HSE06's, less the 0.01 eV that the coupling takes from the gap in r²SCAN on this structure."], "on_the_method": {"known_error": "In our tests on crystals other than halides to which it gave 4 to 6 eV, HSE06 missed 14 measured band gaps by 0.4 eV on average, nearly always too narrow, and 28 edges of absorption by as much, either way."}}, "run_times": {"this_property": ["HSE06 single point with band energies (60 atoms, 6 k-points, bands at 8 k-points): 81 s on 32 vCPUs (AMD EPYC).", "r²SCAN+SOC single point with band energies (60 atoms, 12 k-points, with a search for the band edges over many further k-points): 3.4 min on 16 vCPUs (AMD EPYC).", "Together these used 97 vCPU-minutes.", "Of these, the runs added for a study of the band edges with spin–orbit coupling (methods run: r²SCAN+SOC) used 54 vCPU-minutes.", "A calculation may also rest on runs that weren't added for it."]}}